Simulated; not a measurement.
{"formula": "Y3Sc2Ge3", "space_group": "P6_3/mcm", "property": "a calculation that gave no result", "of": {"calculation": "magnetocrystalline anisotropy", "settings": {"functional": "r2SCAN", "self-consistent": false}}, "method": {"name": "magnetocrystalline anisotropy, for the crystal as relaxed in r²SCAN", "program": "dft"}, "caution": "The crystal's structure or ground state is in some doubt; see the notes after the results.", "structure": {"cell": {"a": 8.33, "c": 6.119}, "sites": [["Y", "6g", 0.2465, 0, 0.25], ["Sc", "4d", "1/3", "2/3", 0], ["Ge", "6g", 0.603, 0, 0.25]], "relaxed_in": "r²SCAN", "starting_structure": "a calculated one, made by putting other elements into a structure from the Materials Project or the Crystallography Open Database and relaxing it with the learned potential PET-OMat"}, "ground_state": {"method": "r²SCAN", "program": "dft", "energy_above_hull_meV_per_atom": 2, "magnetic_order": "ferromagnetic", "kind_of_order_is_decided_in_this_method": false}, "notes_on_the_results": {"notes": ["The anisotropy is not settled, since the spins' response to spin–orbit coupling could not be solved.", "The remaining notes are on the crystal's structure and ground state.", "The magnetic order is undecided, since the lowest states are too close to rank with confidence. DFT often gives a metal weak moments that the real one lacks, so this one's may not be real."]}, "run_times": {"this_calculation": ["r²SCAN single point with force-theorem magnetic anisotropy, stopped by an error (16 atoms, 150 k-points, spin-polarised): 64 s on 16 vCPUs (AMD EPYC)."]}}